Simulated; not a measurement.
{"material": "amorphous Al₀.₆Hf₀.₄O₁.₇ on GaN", "family": "amorphous insulators on GaN and silicon carbide", "design": {"channel": "GaN", "host": "Al", "guest": "Hf", "share": 0.4, "nitrogen": 0}, "what": "one periodic stack of amorphous Al₀.₆Hf₀.₄O₁.₇ and GaN(0001), with two interfaces", "formula": "Al26Ga120Hf17H18N120O82", "method": "Quenched from the melt with the learned potential PET-MAD, and partly relaxed in r²SCAN with the channel's inner planes held. The barriers use this stack's line-up, HSE06 edges for the channel, and dielectric-dependent PBE0 edges for the vibrating glass. The channel is two mirrored halves, whose backs are capped with hydrogen and face each other across a gap.", "check_against_measurements": {"summary": "Barriers for holes were compared with 18 photoemission values from three groups, mostly of simple oxides on GaN. A change of insulator within one group's values was 0.63 eV off, against 1.03 eV for predicting no change, but among the metal oxides alone it was hardly better than predicting no change. Barriers for electrons failed the same check (1.6 eV off, no better than no change), and oxynitrides, the interface's own dipole and the other properties are unchecked.", "properties": {"barrier for holes": {"bar": "missed, with an error in a change of 0.63 eV, where 0.5 was allowed and predicting no change gives 1.03", "least_change_taken_as_resolved": "0.65 eV"}}, "failed": {"barrier for electrons": "an error in a change of 1.63 eV, against a bar of 0.50 and 1.60 for predicting no change"}}, "known_limit": "Against 12 measured cases on GaN and SiC, ten of this method's conduction edges were within about 0.8 eV, as often high as low. MgO's was about 3 eV too low, and that of an oxide of Al and Ti 1.5 eV too high. So a change in the barrier for electrons between insulators was no better than predicting none.", "caveats": ["By our own rule, a cell is partly crystallised if its cations' strongest Bragg peak is over half a perfect crystal's. Glassy ones have 0.15 to 0.4 of it, and some lie between.", "The hybrid's gaps of these glasses can miss those of real films by about 2 eV either way. Silica's is 9.9 eV against a measured 8.9 (Afanas'ev and Stesmans, 2000), and MgO's barriers on GaN are 2.3 eV for holes and 0.1 for electrons, against a measured 1.2 and 2.8 (Supardan and colleagues, 2019)."], "against_photoemission": "This very pair wasn't compared. In the check's Al₂O₃ on GaN, the insulator's conduction edge over the channel's valence edge is 0.13 eV above the median of 3 series of measurements (whose values span 0.8 eV), and the barrier for holes is within 0.1 eV of the median of 2 series of measurements (whose values span 0.8 eV). In the check's Al₀.₆₄Ti₀.₃₆O₁.₆₈ on GaN, the insulator's conduction edge over the channel's valence edge is 1.55 eV above one group's measured value, and the barrier for holes is 0.66 eV above one group's measured value. This design may miss by another amount.", "quench_ps": 13.8, "partly_crystallised": false, "strongest_bragg_peak_of_the_cations": 0.198, "barriers_ev": {"electrons": 2.069, "holes": 1.59}, "r2scan_gap_at_one_k_point_ev": 1.615, "largest_force_left_ev_angstrom": 0.119, "structure_from_learned_potential": {"lattice_angstrom": [[9.567, 5.524, 0.0], [-9.567, 5.524, 0.0], [0.0, 0.0, 45.542]], "sites_fractional": [["Ga", 0.9949, 0.5002, 0.6177], ["Ga", 0.1616, 0.8292, 0.6152], ["Ga", 0.0023, 0.0017, 0.6193], ["Ga", 0.1662, 0.3358, 0.6161], ["Ga", 0.3326, 0.6645, 0.6152], ["Ga", 0.3299, 0.1654, 0.6152], ["Ga", 0.5, 0.4991, 0.616], ["Ga", 0.6662, 0.8321, 0.6153], ["Ga", 0.4985, 0.9975, 0.6151], ["Ga", 0.6573, 0.3302, 0.6202], ["Ga", 0.832, 0.6645, 0.6168], ["Ga", 0.8282, 0.1614, 0.6123], ["N", 0.1626, 0.663, 0.6024], ["N", 0.3302, 0.9959, 0.6019], ["N", 0.164, 0.1683, 0.6023], ["N", 0.333, 0.4971, 0.6011], ["N", 0.4996, 0.8325, 0.6014], ["N", 0.4961, 0.3316, 0.6019], ["N", 0.6663, 0.665, 0.6021], ["N", 0.8358, 0.9973, 0.6015], ["N", 0.662, 0.1672, 0.6021], ["N", 0.8274, 0.4952, 0.6033], ["N", 0.9978, 0.8335, 0.6026], ["N", 0.9975, 0.3347, 0.6028], ["Ga", 0.1659, 0.6659, 0.5593], ["Ga", 0.3329, 0.9994, 0.559], ["Ga", 0.1659, 0.1666, 0.5595], ["Ga", 0.3336, 0.4991, 0.5589], ["Ga", 0.5002, 0.8333, 0.5589], ["Ga", 0.5, 0.3333, 0.5594], ["Ga", 0.6667, 0.6661, 0.5593], ["Ga", 0.8345, 0.999, 0.559], ["Ga", 0.6653, 0.1676, 0.5592], ["Ga", 0.832, 0.4987, 0.5601], ["Ga", 0.9994, 0.8339, 0.5596], ["Ga", 0.0006, 0.3346, 0.5593], ["N", 0.0, 0.5, 0.545], ["N", 0.1667, 0.8333, 0.545], ["N", 0.0, 0.0, 0.545], ["N", 0.1667, 0.3333, 0.545], ["N", 0.3333, 0.6667, 0.545], ["N", 0.3333, 0.1667, 0.545], ["N", 0.5, 0.5, 0.545], ["N", 0.6667, 0.8333, 0.545], ["N", 0.5, 0.0, 0.545], ["N", 0.6667, 0.3333, 0.545], ["N", 0.8333, 0.6667, 0.545], ["N", 0.8333, 0.1667, 0.545], ["Ga", 0.0, 0.5, 0.502], ["Ga", 0.1667, 0.8333, 0.502], ["Ga", 0.0, 0.0, 0.502], ["Ga", 0.1667, 0.3333, 0.502], ["Ga", 0.3333, 0.6667, 0.502], ["Ga", 0.3333, 0.1667, 0.502], ["Ga", 0.5, 0.5, 0.502], ["Ga", 0.6667, 0.8333, 0.502], ["Ga", 0.5, 0.0, 0.502], ["Ga", 0.6667, 0.3333, 0.502], ["Ga", 0.8333, 0.6667, 0.502], ["Ga", 0.8333, 0.1667, 0.502], ["N", 0.1667, 0.6667, 0.488], ["N", 0.3333, 1.0, 0.488], ["N", 0.1667, 0.1667, 0.488], ["N", 0.3333, 0.5, 0.488], ["N", 0.5, 0.8333, 0.488], ["N", 0.5, 0.3333, 0.488], ["N", 0.6667, 0.6667, 0.488], ["N", 0.8333, 1.0, 0.488], ["N", 0.6667, 0.1667, 0.488], ["N", 0.8333, 0.5, 0.488], ["N", 0.0, 0.8333, 0.488], ["N", 1.0, 0.3333, 0.488], ["Ga", 0.1667, 0.6667, 0.445], ["Ga", 0.3333, 1.0, 0.445], ["Ga", 0.1667, 0.1667, 0.445], ["Ga", 0.3333, 0.5, 0.445], ["Ga", 0.5, 0.8333, 0.445], ["Ga", 0.5, 0.3333, 0.445], ["Ga", 0.6667, 0.6667, 0.445], ["Ga", 0.8333, 1.0, 0.445], ["Ga", 0.6667, 0.1667, 0.445], ["Ga", 0.8333, 0.5, 0.445], ["Ga", 0.0, 0.8333, 0.445], ["Ga", 1.0, 0.3333, 0.445], ["N", 0.0, 0.5, 0.4309], ["N", 0.1667, 0.8333, 0.4309], ["N", 0.0, 0.0, 0.4309], ["N", 0.1667, 0.3333, 0.4309], ["N", 0.3333, 0.6667, 0.4309], ["N", 0.3333, 0.1667, 0.4309], ["N", 0.5, 0.5, 0.4309], ["N", 0.6667, 0.8333, 0.4309], ["N", 0.5, 0.0, 0.4309], ["N", 0.6667, 0.3333, 0.4309], ["N", 0.8333, 0.6667, 0.4309], ["N", 0.8333, 0.1667, 0.4309], ["Ga", 0.0, 0.5, 0.388], ["Ga", 0.1667, 0.8333, 0.388], ["Ga", 0.0, 0.0, 0.388], ["Ga", 0.1667, 0.3333, 0.388], ["Ga", 0.3333, 0.6667, 0.388], ["Ga", 0.3333, 0.1667, 0.388], ["Ga", 0.5, 0.5, 0.388], ["Ga", 0.6667, 0.8333, 0.388], ["Ga", 0.5, 0.0, 0.388], ["Ga", 0.6667, 0.3333, 0.388], ["Ga", 0.8333, 0.6667, 0.388], ["Ga", 0.8333, 0.1667, 0.388], ["N", 0.1667, 0.6667, 0.3739], ["N", 0.3333, 1.0, 0.3739], ["N", 0.1667, 0.1667, 0.3739], ["N", 0.3333, 0.5, 0.3739], ["N", 0.5, 0.8333, 0.3739], ["N", 0.5, 0.3333, 0.3739], ["N", 0.6667, 0.6667, 0.3739], ["N", 0.8333, 1.0, 0.3739], ["N", 0.6667, 0.1667, 0.3739], ["N", 0.8333, 0.5, 0.3739], ["N", 0.0, 0.8333, 0.3739], ["N", 1.0, 0.3333, 0.3739], ["H", 0.3333, 1.0, 0.3515], ["H", 0.1667, 0.1667, 0.3515], ["H", 0.3333, 0.5, 0.3515], ["H", 0.5, 0.8333, 0.3515], ["H", 0.6667, 0.6667, 0.3515], ["H", 0.6667, 0.1667, 0.3515], ["H", 0.8333, 0.5, 0.3515], ["H", 0.0, 0.8333, 0.3515], ["H", 1.0, 0.3333, 0.3515], ["Ga", 0.0032, 0.5013, 0.9992], ["Ga", 0.1762, 0.8364, 0.002], ["Ga", 0.0093, 0.997, 0.999], ["Ga", 0.1685, 0.3319, 0.0004], ["Ga", 0.3343, 0.6681, 0.001], ["Ga", 0.3313, 0.1652, 0.0025], ["Ga", 0.4997, 0.5012, 0.0025], ["Ga", 0.6673, 0.8347, 0.0012], ["Ga", 0.5028, 0.0036, 0.9996], ["Ga", 0.6651, 0.3306, 0.0014], ["Ga", 0.8322, 0.6646, 0.0001], ["Ga", 0.8334, 0.1612, 0.9971], ["N", 0.1671, 0.6645, 0.0147], ["N", 0.3383, 0.003, 0.0162], ["N", 0.1652, 0.165, 0.0148], ["N", 0.3327, 0.5001, 0.0146], ["N", 0.5009, 0.8359, 0.0144], ["N", 0.499, 0.334, 0.0152], ["N", 0.6694, 0.6688, 0.0148], ["N", 0.8399, 0.9989, 0.0124], ["N", 0.6747, 0.1692, 0.0143], ["N", 0.8344, 0.4992, 0.0128], ["N", 0.0015, 0.8273, 0.0141], ["N", 0.9978, 0.3309, 0.0125], ["Ga", 0.1666, 0.6661, 0.0573], ["Ga", 0.3346, 0.0004, 0.0579], ["Ga", 0.1661, 0.1662, 0.0574], ["Ga", 0.3328, 0.4999, 0.0574], ["Ga", 0.4999, 0.8342, 0.0571], ["Ga", 0.4998, 0.3332, 0.0577], ["Ga", 0.6676, 0.6674, 0.0575], ["Ga", 0.8349, 0.0008, 0.0563], ["Ga", 0.6682, 0.1667, 0.0569], ["Ga", 0.834, 0.5001, 0.0567], ["Ga", 0.0001, 0.8326, 0.057], ["Ga", 0.9988, 0.3325, 0.0561], ["N", 0.0, 0.5, 0.0711], ["N", 0.1667, 0.8333, 0.0711], ["N", 0.0, 0.0, 0.0711], ["N", 0.1667, 0.3333, 0.0711], ["N", 0.3333, 0.6667, 0.0711], ["N", 0.3333, 0.1667, 0.0711], ["N", 0.5, 0.5, 0.0711], ["N", 0.6667, 0.8333, 0.0711], ["N", 0.5, 0.0, 0.0711], ["N", 0.6667, 0.3333, 0.0711], ["N", 0.8333, 0.6667, 0.0711], ["N", 0.8333, 0.1667, 0.0711], ["Ga", 0.0, 0.5, 0.1141], ["Ga", 0.1667, 0.8333, 0.1141], ["Ga", 0.0, 0.0, 0.1141], ["Ga", 0.1667, 0.3333, 0.1141], ["Ga", 0.3333, 0.6667, 0.1141], ["Ga", 0.3333, 0.1667, 0.1141], ["Ga", 0.5, 0.5, 0.1141], ["Ga", 0.6667, 0.8333, 0.1141], ["Ga", 0.5, 0.0, 0.1141], ["Ga", 0.6667, 0.3333, 0.1141], ["Ga", 0.8333, 0.6667, 0.1141], ["Ga", 0.8333, 0.1667, 0.1141], ["N", 0.1667, 0.6667, 0.1281], ["N", 0.3333, 1.0, 0.1281], ["N", 0.1667, 0.1667, 0.1281], ["N", 0.3333, 0.5, 0.1281], ["N", 0.5, 0.8333, 0.1281], ["N", 0.5, 0.3333, 0.1281], ["N", 0.6667, 0.6667, 0.1281], ["N", 0.8333, 1.0, 0.1281], ["N", 0.6667, 0.1667, 0.1281], ["N", 0.8333, 0.5, 0.1281], ["N", 0.0, 0.8333, 0.1281], ["N", 1.0, 0.3333, 0.1281], ["Ga", 0.1667, 0.6667, 0.1711], ["Ga", 0.3333, 1.0, 0.1711], ["Ga", 0.1667, 0.1667, 0.1711], ["Ga", 0.3333, 0.5, 0.1711], ["Ga", 0.5, 0.8333, 0.1711], ["Ga", 0.5, 0.3333, 0.1711], ["Ga", 0.6667, 0.6667, 0.1711], ["Ga", 0.8333, 1.0, 0.1711], ["Ga", 0.6667, 0.1667, 0.1711], ["Ga", 0.8333, 0.5, 0.1711], ["Ga", 0.0, 0.8333, 0.1711], ["Ga", 1.0, 0.3333, 0.1711], ["N", 0.0, 0.5, 0.1851], ["N", 0.1667, 0.8333, 0.1851], ["N", 0.0, 0.0, 0.1851], ["N", 0.1667, 0.3333, 0.1851], ["N", 0.3333, 0.6667, 0.1851], ["N", 0.3333, 0.1667, 0.1851], ["N", 0.5, 0.5, 0.1851], ["N", 0.6667, 0.8333, 0.1851], ["N", 0.5, 0.0, 0.1851], ["N", 0.6667, 0.3333, 0.1851], ["N", 0.8333, 0.6667, 0.1851], ["N", 0.8333, 0.1667, 0.1851], ["Ga", 0.0, 0.5, 0.2281], ["Ga", 0.1667, 0.8333, 0.2281], ["Ga", 0.0, 0.0, 0.2281], ["Ga", 0.1667, 0.3333, 0.2281], ["Ga", 0.3333, 0.6667, 0.2281], ["Ga", 0.3333, 0.1667, 0.2281], ["Ga", 0.5, 0.5, 0.2281], ["Ga", 0.6667, 0.8333, 0.2281], ["Ga", 0.5, 0.0, 0.2281], ["Ga", 0.6667, 0.3333, 0.2281], ["Ga", 0.8333, 0.6667, 0.2281], ["Ga", 0.8333, 0.1667, 0.2281], ["N", 0.1667, 0.6667, 0.2422], ["N", 0.3333, 1.0, 0.2422], ["N", 0.1667, 0.1667, 0.2422], ["N", 0.3333, 0.5, 0.2422], ["N", 0.5, 0.8333, 0.2422], ["N", 0.5, 0.3333, 0.2422], ["N", 0.6667, 0.6667, 0.2422], ["N", 0.8333, 1.0, 0.2422], ["N", 0.6667, 0.1667, 0.2422], ["N", 0.8333, 0.5, 0.2422], ["N", 0.0, 0.8333, 0.2422], ["N", 1.0, 0.3333, 0.2422], ["H", 0.3333, 1.0, 0.2646], ["H", 0.1667, 0.1667, 0.2646], ["H", 0.3333, 0.5, 0.2646], ["H", 0.5, 0.8333, 0.2646], ["H", 0.6667, 0.6667, 0.2646], ["H", 0.6667, 0.1667, 0.2646], ["H", 0.8333, 0.5, 0.2646], ["H", 0.0, 0.8333, 0.2646], ["H", 1.0, 0.3333, 0.2646], ["Al", 0.4972, 0.7785, 0.8858], ["Al", 0.941, 0.9406, 0.8847], ["O", 0.5377, 0.2674, 0.7201], ["O", 0.3455, 0.3217, 0.6951], ["O", 0.7869, 0.6141, 0.7557], ["O", 0.4976, 0.6949, 0.7579], ["O", 0.955, 0.2812, 0.8127], ["O", 0.04, 0.4702, 0.7684], ["O", 0.5403, 0.0599, 0.9619], ["O", 0.8507, 0.7799, 0.8617], ["Al", 0.794, 0.623, 0.8375], ["Al", 0.4886, 0.1733, 0.9481], ["O", 0.2288, 0.2797, 0.7792], ["O", 0.03, 0.5127, 0.9579], ["O", 0.267, 0.7219, 0.7573], ["O", 0.7172, 0.03, 0.8123], ["O", 0.8081, 0.7303, 0.8081], ["O", 0.3449, 0.6707, 0.96], ["O", 0.8458, 0.673, 0.6574], ["Hf", 0.7717, 0.8795, 0.8303], ["O", 0.8158, 0.1499, 0.6528], ["Al", 0.4642, 0.9823, 0.9013], ["O", 0.8489, 0.8971, 0.9192], ["O", 0.9188, 0.777, 0.7052], ["O", 0.573, 0.1811, 0.8234], ["O", 0.29, 0.0191, 0.7035], ["Hf", 0.9697, 0.3047, 0.6775], ["O", 0.7748, 0.3829, 0.7541], ["O", 0.352, 0.7993, 0.905], ["Hf", 0.9377, 0.5885, 0.7737], ["Al", 0.6421, 0.4967, 0.9445], ["O", 0.5322, 0.4723, 0.7629], ["O", 0.9851, 0.5, 0.6599], ["O", 0.8259, 0.8716, 0.7541], ["O", 0.1202, 0.0479, 0.8942], ["O", 0.0462, 0.9568, 0.9608], ["Al", 0.5294, 0.3659, 0.6839], ["O", 0.6148, 0.9642, 0.9085], ["O", 0.1584, 0.3514, 0.6578], ["O", 0.003, 0.2446, 0.8994], ["Hf", 0.0306, 0.339, 0.9369], ["O", 0.515, 0.6843, 0.7], ["O", 0.6783, 0.8433, 0.6555], ["O", 0.9958, 0.4092, 0.7147], ["O", 0.2238, 0.6861, 0.7019], ["Hf", 0.9347, 0.237, 0.8584], ["O", 0.8076, 0.6521, 0.9569], ["O", 0.0096, 0.6342, 0.73], ["Al", 0.5653, 0.9983, 0.8322], ["O", 0.5098, 0.9655, 0.7151], ["O", 0.8333, 0.5005, 0.8177], ["O", 0.7667, 0.9292, 0.7048], ["Al", 0.3277, 0.9843, 0.6677], ["O", 0.8761, 0.0275, 0.8626], ["O", 0.788, 0.2839, 0.8618], ["Hf", 0.2611, 0.8597, 0.7849], ["O", 0.1719, 0.518, 0.9119], ["Hf", 0.4106, 0.7583, 0.7243], ["Al", 0.8479, 0.292, 0.7358], ["Al", 0.7417, 0.9754, 0.9342], ["O", 0.6272, 0.3422, 0.9614], ["O", 0.2704, 0.5069, 0.7274], ["Al", 0.709, 0.3454, 0.8369], ["O", 0.0648, 0.0262, 0.7314], ["O", 0.3149, 0.1287, 0.6548], ["O", 0.6502, 0.5242, 0.7051], ["Al", 0.2083, 0.9829, 0.94], ["O", 0.1692, 0.8275, 0.6574], ["O", 0.4841, 0.9848, 0.6569], ["Hf", 0.0207, 0.6766, 0.6846], ["Hf", 0.7268, 0.7254, 0.6851], ["O", 0.6184, 0.3176, 0.6589], ["O", 0.1474, 0.1919, 0.8405], ["O", 0.2626, 0.0232, 0.8177], ["O", 0.3262, 0.1455, 0.9623], ["O", 0.0331, 0.0201, 0.6588], ["Al", 0.9292, 0.8115, 0.9386], ["Al", 0.4345, 0.7105, 0.8236], ["O", 0.3117, 0.5505, 0.8026], ["Hf", 0.1116, 0.4893, 0.8102], ["Al", 0.9084, 0.0457, 0.7282], ["Al", 0.8669, 0.1304, 0.7914], ["O", 0.0603, 0.8206, 0.7715], ["O", 0.0221, 0.1859, 0.7026], ["Al", 0.2489, 0.4957, 0.8792], ["O", 0.108, 0.4339, 0.8541], ["O", 0.5198, 0.6689, 0.9091], ["Al", 0.2266, 0.2002, 0.8742], ["O", 0.8477, 0.1434, 0.9548], ["O", 0.5206, 0.5369, 0.962], ["Hf", 0.6738, 0.6964, 0.7718], ["O", 0.3957, 0.2226, 0.8654], ["O", 0.1608, 0.3203, 0.9605], ["O", 0.3247, 0.3857, 0.8835], ["O", 0.5105, 0.5044, 0.6575], ["Al", 0.5005, 0.4001, 0.8786], ["O", 0.0721, 0.8009, 0.9223], ["O", 0.3834, 0.065, 0.9182], ["O", 0.6437, 0.4648, 0.8522], ["Hf", 0.1941, 0.6943, 0.9337], ["Al", 0.4083, 0.1075, 0.8414], ["Hf", 0.6658, 0.0074, 0.6811], ["Al", 0.652, 0.4357, 0.7387], ["Hf", 0.3513, 0.5099, 0.6802], ["O", 0.3807, 0.0241, 0.7621], ["Al", 0.4986, 0.6738, 0.9459], ["O", 0.5896, 0.7201, 0.8116], ["O", 0.9399, 0.0235, 0.8024], ["O", 0.4612, 0.0085, 0.8632], ["Hf", 0.1688, 0.125, 0.69], ["Hf", 0.1486, 0.1119, 0.8028], ["O", 0.6466, 0.8347, 0.9603], ["Al", 0.4394, 0.0842, 0.7267], ["O", 0.3717, 0.6457, 0.86], ["O", 0.5944, 0.8681, 0.8534], ["O", 0.2341, 0.8535, 0.9633], ["O", 0.1057, 0.664, 0.8083], ["Al", 0.9693, 0.8447, 0.7413], ["O", 0.4153, 0.858, 0.813], ["O", 0.7717, 0.1897, 0.7037], ["O", 0.3397, 0.6379, 0.6536], ["Al", 0.1301, 0.5642, 0.7325], ["O", 0.8692, 0.1547, 0.754], ["O", 0.5851, 0.4249, 0.9111], ["Hf", 0.3536, 0.4738, 0.7635]]}, "structure_after_r2scan": {"lattice_angstrom": [[9.567, 5.524, 0.0], [-9.567, 5.524, 0.0], [0.0, 0.0, 45.542]], "sites_fractional": [["Ga", 0.995, 0.5006, 0.6173], ["Ga", 0.1627, 0.8298, 0.6154], ["Ga", 0.0034, 0.0036, 0.6188], ["Ga", 0.1676, 0.3385, 0.616], ["Ga", 0.3354, 0.6661, 0.6142], ["Ga", 0.33, 0.1658, 0.6152], ["Ga", 0.5005, 0.5024, 0.6173], ["Ga", 0.6662, 0.8341, 0.6153], ["Ga", 0.4989, 0.9989, 0.615], ["Ga", 0.6573, 0.3322, 0.6198], ["Ga", 0.8311, 0.6659, 0.6157], ["Ga", 0.8288, 0.1631, 0.6122], ["N", 0.1637, 0.664, 0.6025], ["N", 0.3301, 0.9961, 0.6017], ["N", 0.1651, 0.1704, 0.6023], ["N", 0.3343, 0.4979, 0.6009], ["N", 0.5013, 0.8356, 0.6009], ["N", 0.4957, 0.3339, 0.6022], ["N", 0.666, 0.6671, 0.6021], ["N", 0.8363, 0.9991, 0.6015], ["N", 0.6622, 0.1688, 0.6021], ["N", 0.8279, 0.4967, 0.603], ["N", 0.9992, 0.8346, 0.6026], ["N", 0.998, 0.3357, 0.6025], ["Ga", 0.166, 0.666, 0.5593], ["Ga", 0.333, 0.9994, 0.559], ["Ga", 0.1662, 0.1672, 0.5596], ["Ga", 0.334, 0.4989, 0.5589], ["Ga", 0.5006, 0.834, 0.5587], ["Ga", 0.4999, 0.334, 0.5597], ["Ga", 0.6662, 0.6662, 0.5593], ["Ga", 0.8345, 0.9991, 0.5591], ["Ga", 0.6652, 0.1678, 0.5593], ["Ga", 0.8319, 0.4987, 0.56], ["Ga", 0.9998, 0.8341, 0.5596], ["Ga", 0.0007, 0.3347, 0.5592], ["N", 0.0, 0.5, 0.545], ["N", 0.1667, 0.8333, 0.545], ["N", 0.0, 0.0, 0.545], ["N", 0.1667, 0.3333, 0.545], ["N", 0.3333, 0.6667, 0.545], ["N", 0.3333, 0.1667, 0.545], ["N", 0.5, 0.5, 0.545], ["N", 0.6667, 0.8333, 0.545], ["N", 0.5, 0.0, 0.545], ["N", 0.6667, 0.3333, 0.545], ["N", 0.8333, 0.6667, 0.545], ["N", 0.8333, 0.1667, 0.545], ["Ga", 0.0, 0.5, 0.502], ["Ga", 0.1667, 0.8333, 0.502], ["Ga", 0.0, 0.0, 0.502], ["Ga", 0.1667, 0.3333, 0.502], ["Ga", 0.3333, 0.6667, 0.502], ["Ga", 0.3333, 0.1667, 0.502], ["Ga", 0.5, 0.5, 0.502], ["Ga", 0.6667, 0.8333, 0.502], ["Ga", 0.5, 0.0, 0.502], ["Ga", 0.6667, 0.3333, 0.502], ["Ga", 0.8333, 0.6667, 0.502], ["Ga", 0.8333, 0.1667, 0.502], ["N", 0.1667, 0.6667, 0.488], ["N", 0.3333, 1.0, 0.488], ["N", 0.1667, 0.1667, 0.488], ["N", 0.3333, 0.5, 0.488], ["N", 0.5, 0.8333, 0.488], ["N", 0.5, 0.3333, 0.488], ["N", 0.6667, 0.6667, 0.488], ["N", 0.8333, 1.0, 0.488], ["N", 0.6667, 0.1667, 0.488], ["N", 0.8333, 0.5, 0.488], ["N", 0.0, 0.8333, 0.488], ["N", 1.0, 0.3333, 0.488], ["Ga", 0.1667, 0.6667, 0.445], ["Ga", 0.3333, 1.0, 0.445], ["Ga", 0.1667, 0.1667, 0.445], ["Ga", 0.3333, 0.5, 0.445], ["Ga", 0.5, 0.8333, 0.445], ["Ga", 0.5, 0.3333, 0.445], ["Ga", 0.6667, 0.6667, 0.445], ["Ga", 0.8333, 1.0, 0.445], ["Ga", 0.6667, 0.1667, 0.445], ["Ga", 0.8333, 0.5, 0.445], ["Ga", 0.0, 0.8333, 0.445], ["Ga", 1.0, 0.3333, 0.445], ["N", 0.0, 0.5, 0.4309], ["N", 0.1667, 0.8333, 0.4309], ["N", 0.0, 0.0, 0.4309], ["N", 0.1667, 0.3333, 0.4309], ["N", 0.3333, 0.6667, 0.4309], ["N", 0.3333, 0.1667, 0.4309], ["N", 0.5, 0.5, 0.4309], ["N", 0.6667, 0.8333, 0.4309], ["N", 0.5, 0.0, 0.4309], ["N", 0.6667, 0.3333, 0.4309], ["N", 0.8333, 0.6667, 0.4309], ["N", 0.8333, 0.1667, 0.4309], ["Ga", 0.0, 0.5, 0.388], ["Ga", 0.1667, 0.8333, 0.388], ["Ga", 0.0, 0.0, 0.388], ["Ga", 0.1667, 0.3333, 0.388], ["Ga", 0.3333, 0.6667, 0.388], ["Ga", 0.3333, 0.1667, 0.388], ["Ga", 0.5, 0.5, 0.388], ["Ga", 0.6667, 0.8333, 0.388], ["Ga", 0.5, 0.0, 0.388], ["Ga", 0.6667, 0.3333, 0.388], ["Ga", 0.8333, 0.6667, 0.388], ["Ga", 0.8333, 0.1667, 0.388], ["N", 0.1667, 0.6667, 0.3739], ["N", 0.3333, 1.0, 0.3739], ["N", 0.1667, 0.1667, 0.3739], ["N", 0.3333, 0.5, 0.3739], ["N", 0.5, 0.8333, 0.3739], ["N", 0.5, 0.3333, 0.3739], ["N", 0.6667, 0.6667, 0.3739], ["N", 0.8333, 1.0, 0.3739], ["N", 0.6667, 0.1667, 0.3739], ["N", 0.8333, 0.5, 0.3739], ["N", 0.0, 0.8333, 0.3739], ["N", 1.0, 0.3333, 0.3739], ["H", 0.3333, 1.0, 0.3515], ["H", 0.1667, 0.1667, 0.3515], ["H", 0.3333, 0.5, 0.3515], ["H", 0.5, 0.8333, 0.3515], ["H", 0.6667, 0.6667, 0.3515], ["H", 0.6667, 0.1667, 0.3515], ["H", 0.8333, 0.5, 0.3515], ["H", 0.0, 0.8333, 0.3515], ["H", 1.0, 0.3333, 0.3515], ["Ga", 0.0037, 0.5021, 0.9984], ["Ga", 0.1763, 0.8385, 0.0007], ["Ga", 0.0086, 0.9969, 0.9988], ["Ga", 0.1692, 0.333, 0.0003], ["Ga", 0.3343, 0.669, 0.0008], ["Ga", 0.3299, 0.1655, 0.0018], ["Ga", 0.4993, 0.5015, 0.0022], ["Ga", 0.6675, 0.8353, 0.0012], ["Ga", 0.503, 0.004, 0.9993], ["Ga", 0.6649, 0.331, 0.0011], ["Ga", 0.8321, 0.6649, 0.0006], ["Ga", 0.8348, 0.1625, 0.9965], ["N", 0.1673, 0.6665, 0.0141], ["N", 0.3383, 0.0039, 0.0157], ["N", 0.1646, 0.1653, 0.0146], ["N", 0.3331, 0.5013, 0.0146], ["N", 0.5013, 0.8367, 0.0143], ["N", 0.4985, 0.3341, 0.015], ["N", 0.669, 0.6691, 0.0149], ["N", 0.84, 0.0, 0.0123], ["N", 0.6752, 0.1697, 0.0139], ["N", 0.8347, 0.4991, 0.0128], ["N", 0.0019, 0.828, 0.0141], ["N", 0.9985, 0.3319, 0.0123], ["Ga", 0.1665, 0.6665, 0.0569], ["Ga", 0.3345, 0.0004, 0.0576], ["Ga", 0.1661, 0.1663, 0.0573], ["Ga", 0.3329, 0.5001, 0.0573], ["Ga", 0.4998, 0.8343, 0.057], ["Ga", 0.4995, 0.3331, 0.0575], ["Ga", 0.6674, 0.6674, 0.0575], ["Ga", 0.835, 0.001, 0.0562], ["Ga", 0.6683, 0.1667, 0.0566], ["Ga", 0.834, 0.4999, 0.0566], ["Ga", 0.0004, 0.8327, 0.057], ["Ga", 0.9988, 0.3326, 0.056], ["N", 0.0, 0.5, 0.0711], ["N", 0.1667, 0.8333, 0.0711], ["N", 0.0, 0.0, 0.0711], ["N", 0.1667, 0.3333, 0.0711], ["N", 0.3333, 0.6667, 0.0711], ["N", 0.3333, 0.1667, 0.0711], ["N", 0.5, 0.5, 0.0711], ["N", 0.6667, 0.8333, 0.0711], ["N", 0.5, 0.0, 0.0711], ["N", 0.6667, 0.3333, 0.0711], ["N", 0.8333, 0.6667, 0.0711], ["N", 0.8333, 0.1667, 0.0711], ["Ga", 0.0, 0.5, 0.1141], ["Ga", 0.1667, 0.8333, 0.1141], ["Ga", 0.0, 0.0, 0.1141], ["Ga", 0.1667, 0.3333, 0.1141], ["Ga", 0.3333, 0.6667, 0.1141], ["Ga", 0.3333, 0.1667, 0.1141], ["Ga", 0.5, 0.5, 0.1141], ["Ga", 0.6667, 0.8333, 0.1141], ["Ga", 0.5, 0.0, 0.1141], ["Ga", 0.6667, 0.3333, 0.1141], ["Ga", 0.8333, 0.6667, 0.1141], ["Ga", 0.8333, 0.1667, 0.1141], ["N", 0.1667, 0.6667, 0.1281], ["N", 0.3333, 1.0, 0.1281], ["N", 0.1667, 0.1667, 0.1281], ["N", 0.3333, 0.5, 0.1281], ["N", 0.5, 0.8333, 0.1281], ["N", 0.5, 0.3333, 0.1281], ["N", 0.6667, 0.6667, 0.1281], ["N", 0.8333, 1.0, 0.1281], ["N", 0.6667, 0.1667, 0.1281], ["N", 0.8333, 0.5, 0.1281], ["N", 0.0, 0.8333, 0.1281], ["N", 1.0, 0.3333, 0.1281], ["Ga", 0.1667, 0.6667, 0.1711], ["Ga", 0.3333, 1.0, 0.1711], ["Ga", 0.1667, 0.1667, 0.1711], ["Ga", 0.3333, 0.5, 0.1711], ["Ga", 0.5, 0.8333, 0.1711], ["Ga", 0.5, 0.3333, 0.1711], ["Ga", 0.6667, 0.6667, 0.1711], ["Ga", 0.8333, 1.0, 0.1711], ["Ga", 0.6667, 0.1667, 0.1711], ["Ga", 0.8333, 0.5, 0.1711], ["Ga", 0.0, 0.8333, 0.1711], ["Ga", 1.0, 0.3333, 0.1711], ["N", 0.0, 0.5, 0.1851], ["N", 0.1667, 0.8333, 0.1851], ["N", 0.0, 0.0, 0.1851], ["N", 0.1667, 0.3333, 0.1851], ["N", 0.3333, 0.6667, 0.1851], ["N", 0.3333, 0.1667, 0.1851], ["N", 0.5, 0.5, 0.1851], ["N", 0.6667, 0.8333, 0.1851], ["N", 0.5, 0.0, 0.1851], ["N", 0.6667, 0.3333, 0.1851], ["N", 0.8333, 0.6667, 0.1851], ["N", 0.8333, 0.1667, 0.1851], ["Ga", 0.0, 0.5, 0.2281], ["Ga", 0.1667, 0.8333, 0.2281], ["Ga", 0.0, 0.0, 0.2281], ["Ga", 0.1667, 0.3333, 0.2281], ["Ga", 0.3333, 0.6667, 0.2281], ["Ga", 0.3333, 0.1667, 0.2281], ["Ga", 0.5, 0.5, 0.2281], ["Ga", 0.6667, 0.8333, 0.2281], ["Ga", 0.5, 0.0, 0.2281], ["Ga", 0.6667, 0.3333, 0.2281], ["Ga", 0.8333, 0.6667, 0.2281], ["Ga", 0.8333, 0.1667, 0.2281], ["N", 0.1667, 0.6667, 0.2422], ["N", 0.3333, 1.0, 0.2422], ["N", 0.1667, 0.1667, 0.2422], ["N", 0.3333, 0.5, 0.2422], ["N", 0.5, 0.8333, 0.2422], ["N", 0.5, 0.3333, 0.2422], ["N", 0.6667, 0.6667, 0.2422], ["N", 0.8333, 1.0, 0.2422], ["N", 0.6667, 0.1667, 0.2422], ["N", 0.8333, 0.5, 0.2422], ["N", 0.0, 0.8333, 0.2422], ["N", 1.0, 0.3333, 0.2422], ["H", 0.3333, 1.0, 0.2646], ["H", 0.1667, 0.1667, 0.2646], ["H", 0.3333, 0.5, 0.2646], ["H", 0.5, 0.8333, 0.2646], ["H", 0.6667, 0.6667, 0.2646], ["H", 0.6667, 0.1667, 0.2646], ["H", 0.8333, 0.5, 0.2646], ["H", 0.0, 0.8333, 0.2646], ["H", 1.0, 0.3333, 0.2646], ["Al", 0.5053, 0.7869, 0.8863], ["Al", 0.9551, 0.9394, 0.8866], ["O", 0.5413, 0.2733, 0.7202], ["O", 0.3475, 0.3275, 0.6926], ["O", 0.8135, 0.6366, 0.754], ["O", 0.5131, 0.6995, 0.7612], ["O", 0.976, 0.2839, 0.8125], ["O", 0.0523, 0.4784, 0.7688], ["O", 0.5365, 0.0579, 0.9613], ["O", 0.8735, 0.784, 0.8625], ["Al", 0.8165, 0.6263, 0.8383], ["Al", 0.4847, 0.1725, 0.9484], ["O", 0.256, 0.2842, 0.7854], ["O", 0.0308, 0.5121, 0.9573], ["O", 0.2793, 0.7338, 0.7567], ["O", 0.734, 0.0351, 0.8136], ["O", 0.8223, 0.7321, 0.8093], ["O", 0.3464, 0.6743, 0.9599], ["O", 0.8421, 0.6742, 0.6564], ["Hf", 0.784, 0.8804, 0.8321], ["O", 0.817, 0.1555, 0.6527], ["Al", 0.4706, 0.9875, 0.9028], ["O", 0.8509, 0.8948, 0.9194], ["O", 0.9149, 0.7812, 0.7049], ["O", 0.5875, 0.1865, 0.8248], ["O", 0.2955, 0.0222, 0.7039], ["Hf", 0.9723, 0.3098, 0.6774], ["O", 0.7905, 0.3976, 0.7525], ["O", 0.3546, 0.8051, 0.9054], ["Hf", 0.9612, 0.6045, 0.7709], ["Al", 0.643, 0.4978, 0.9448], ["O", 0.5562, 0.4822, 0.7643], ["O", 0.9831, 0.5028, 0.6594], ["O", 0.8326, 0.8813, 0.7549], ["O", 0.1364, 0.0522, 0.8996], ["O", 0.0425, 0.9567, 0.9607], ["Al", 0.5333, 0.3759, 0.6835], ["O", 0.6197, 0.9651, 0.909], ["O", 0.1598, 0.3639, 0.6571], ["O", 0.0358, 0.251, 0.8989], ["Hf", 0.0386, 0.341, 0.936], ["O", 0.526, 0.6828, 0.7028], ["O", 0.6796, 0.8495, 0.6554], ["O", 0.0098, 0.41, 0.7153], ["O", 0.2704, 0.6565, 0.7026], ["Hf", 0.957, 0.237, 0.858], ["O", 0.8067, 0.6504, 0.9579], ["O", 0.0354, 0.6431, 0.7261], ["Al", 0.5816, 0.0064, 0.8334], ["O", 0.5163, 0.9723, 0.7155], ["O", 0.858, 0.5033, 0.8194], ["O", 0.7645, 0.934, 0.7054], ["Al", 0.3278, 0.9823, 0.6684], ["O", 0.8885, 0.0251, 0.8649], ["O", 0.8085, 0.2827, 0.8617], ["Hf", 0.2759, 0.8705, 0.7855], ["O", 0.1767, 0.5235, 0.9118], ["Hf", 0.437, 0.7702, 0.7283], ["Al", 0.8601, 0.2986, 0.7363], ["Al", 0.7463, 0.9741, 0.9343], ["O", 0.6247, 0.3411, 0.9611], ["O", 0.2735, 0.4839, 0.7345], ["Al", 0.7282, 0.3488, 0.8381], ["O", 0.0673, 0.0284, 0.73], ["O", 0.3118, 0.1226, 0.6543], ["O", 0.6611, 0.5279, 0.7049], ["Al", 0.2026, 0.9928, 0.9365], ["O", 0.1678, 0.8217, 0.6584], ["O", 0.485, 0.9869, 0.6566], ["Hf", 0.9997, 0.6768, 0.6825], ["Hf", 0.7201, 0.728, 0.6852], ["O", 0.6184, 0.3232, 0.6584], ["O", 0.1475, 0.1892, 0.8457], ["O", 0.2759, 0.0276, 0.8197], ["O", 0.3228, 0.1486, 0.9615], ["O", 0.0358, 0.0218, 0.6582], ["Al", 0.9269, 0.8075, 0.9395], ["Al", 0.4471, 0.7185, 0.8246], ["O", 0.316, 0.5617, 0.8043], ["Hf", 0.1154, 0.5001, 0.8116], ["Al", 0.9125, 0.0493, 0.7278], ["Al", 0.8813, 0.132, 0.7917], ["O", 0.0776, 0.8305, 0.7692], ["O", 0.0215, 0.1843, 0.7008], ["Al", 0.2605, 0.5042, 0.8799], ["O", 0.1204, 0.4399, 0.8546], ["O", 0.5228, 0.6735, 0.9094], ["Al", 0.2374, 0.2099, 0.8786], ["O", 0.8525, 0.1448, 0.954], ["O", 0.5198, 0.537, 0.9617], ["Hf", 0.6909, 0.7019, 0.7734], ["O", 0.4039, 0.23, 0.866], ["O", 0.1681, 0.3268, 0.9604], ["O", 0.3403, 0.3975, 0.8841], ["O", 0.5209, 0.5196, 0.6585], ["Al", 0.5148, 0.4084, 0.878], ["O", 0.0645, 0.7982, 0.9209], ["O", 0.3881, 0.0729, 0.9174], ["O", 0.6604, 0.4681, 0.8521], ["Hf", 0.1948, 0.6986, 0.9333], ["Al", 0.4229, 0.1144, 0.8431], ["Hf", 0.6691, 0.016, 0.6813], ["Al", 0.6608, 0.4396, 0.7383], ["Hf", 0.3495, 0.5238, 0.6821], ["O", 0.3943, 0.0349, 0.7627], ["Al", 0.4991, 0.6755, 0.946], ["O", 0.6009, 0.719, 0.8137], ["O", 0.953, 0.0247, 0.8038], ["O", 0.4749, 0.0143, 0.8645], ["Hf", 0.1725, 0.1281, 0.6895], ["Hf", 0.1608, 0.1164, 0.8076], ["O", 0.6491, 0.8351, 0.9604], ["Al", 0.4454, 0.0909, 0.727], ["O", 0.3795, 0.6559, 0.8607], ["O", 0.6063, 0.8727, 0.854], ["O", 0.2294, 0.8574, 0.9618], ["O", 0.1181, 0.6792, 0.8073], ["Al", 0.9714, 0.8487, 0.7413], ["O", 0.4335, 0.8682, 0.813], ["O", 0.778, 0.1983, 0.7042], ["O", 0.3609, 0.6479, 0.6519], ["Al", 0.15, 0.5614, 0.7327], ["O", 0.8796, 0.1604, 0.7544], ["O", 0.601, 0.438, 0.9103], ["Hf", 0.3715, 0.4778, 0.7684]]}, "definitions": "The barrier for holes is the channel's valence edge less the insulator's, and that for electrons is the insulator's conduction edge less the channel's. By our own rule, the glass's valence edge passes over one filled level for every 20 anions, which in oxides usually puts it 0.2 to 0.7 eV under the highest, and with nitrogen can put it further. Its conduction edge passes over up to as many empty levels that are spread over fewer than ten atoms.", "run_times": ["r²SCAN and HSE06 on the channel's crystal (4 atoms): 11 s on 16 vCPUs (Intel Xeon).", "melt, quench and vibrations of the glass with PET-MAD, 6 runs (108 atoms): 1,012 to 2,528 s each on 4 vCPUs (AMD EPYC, Intel Xeon).", "r²SCAN relaxation of the glass in the DFT code, 6 runs (108 atoms): 90 to 277 s each on 16 vCPUs (AMD EPYC, Intel Xeon).", "levels of the glass in the DFT code, once with HSE06 and twice with dielectric-dependent PBE0, 6 runs (108 atoms): 257 to 540 s each on 16 vCPUs (AMD EPYC, Intel Xeon).", "melt and quench of the insulator on the channel with PET-MAD, 10 runs (293 atoms): 744 to 1,775 s each on 16 vCPUs (AMD EPYC, Intel Xeon).", "r²SCAN relaxation of the stack in the DFT code, 10 runs (383 atoms): 344 to 1,208 s each on 16 vCPUs (AMD EPYC, Intel Xeon)."]}